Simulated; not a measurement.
{"material": "amorphous SiO₂/largely crystalline HfO₂ with an oxide layer of 75% Ta and 25% Sc", "family": "dipole layers between amorphous silica and largely crystalline hafnia", "design": {"dopant": "Sc", "codopant": "Ta", "share": 75}, "added_cations_1e14_per_cm2": {"Sc": 1.81, "Ta": 5.44}, "method": "Learned potentials made this structure. NEP89 quenched the two films, and PET-MAD relaxed them, and then, with every mass set to 25 u, melted the middle of the stack at 5000 K, held it at 3200 K for 4.5 ps, cooled it to 1400 K in 9 ps and then to 100 K, and relaxed it. r²SCAN at 500 eV (PAW, Γ point, dipole correction) then relaxed it for up to 12 steps, towards 0.12 eV/Å. Atoms tagged 0 stayed where the potentials put them, and those tagged 2 moved as one body. The undoped stacks' and crystalline oxides' values were calculated beforehand in the DFT code, with the same PAW files. A threshold shift is the vacuum step of a blank, which is the same stack with a layer of HfO₂, less this stack's.", "check_against_measurements": "This method missed its check: for six elements, differences between mean shifts were 0.32 V off, where 0.25 was allowed and predicting no change gives 0.44. That supports a large change's direction, and not its size. The other quantities are unchecked. Measured with Sc alone, in other stacks: −0.05 V for a whole film of its oxide, with fixed charge taken out (Adachi et al., ECS Transactions 11(4), 157, 2007).", "limits": "There is no silicon channel, gate metal or fixed charge, and the layer was put at the interface by hand. The potentials have no explicit long-range electrostatics. PET-MAD's energies favour large dipoles more than r²SCAN's do, so it probably exaggerates differences between layers. The slab's free faces can set its gap. The melt's height is fixed by an assumed volume for each oxide, which the added thickness mostly repeats.", "note": "This is one small glass. Its step scatters from glass to glass by 0.6 to 1.2 V, depending on the layer, so only the mean of many is a prediction. A state's shares are as the DFT code divides it among the atoms, and another division would give other shares.", "zero_of_the_shifts": "The blank only adds HfO₂ to HfO₂, which should shift nothing, yet its vacuum step lies 0.26 ± 0.05 V from that of the stack with no layer, for an unknown cause. So the zero of these shifts is unsure by about that much, and those from the blank were mostly more negative than the measured ones. This layer's mean shift is negative from the blank and positive from the stack with no layer, so the calculation doesn't show which way it moves a threshold.", "threshold_shift_of_all_cells_V": {"mean": -0.075, "standard_error": 0.071, "cells": 124, "mean_from_the_stack_with_no_layer": 0.193}, "r2SCAN": {"vacuum_step_hafnia_less_silica_eV": -1.498, "slab_gap_eV": 3.939, "highest_filled_state_shares": {"Si": 0.01, "O": 0.94, "Hf": 0.04, "Ta": 0.0, "Sc": 0.01}, "lowest_empty_state_shares": {"Si": 0.0, "O": 0.33, "Hf": 0.08, "Ta": 0.42, "Sc": 0.17}, "threshold_shift_V": 0.537, "largest_force_left_eV_per_angstrom": 0.658, "dopants": {"Sc": {"effective_coordination_number": 4.74, "oxygen_bond_angstrom": 2.098, "share_of_its_oxygens_on_Si": 0.33, "share_of_its_oxygens_on_Hf": 0.56}, "Ta": {"effective_coordination_number": 5.13, "oxygen_bond_angstrom": 1.95, "share_of_its_oxygens_on_Si": 0.27, "share_of_its_oxygens_on_Hf": 0.67}}, "Si_O_Si_bridges": 42, "oxygens_on_one_Si": 12, "O_O_bonds": 0}, "structure_from_the_learned_potentials": {"cell_angstrom": [10.5, 10.5, 29.0], "elements": "Si O Si O O Si Si O Si O O O O Si O Si O O O O Si O Si O O Si Si Si O O O O Si O O Si O O O Si O O O Si O Si O O O O O O O Si Si O O O O O O O Si Si Si O Si O O Si O O Hf Hf Hf Hf Hf O O O Hf Hf O Hf Hf O O O O O O Hf O O O O O O Hf Hf O Hf O O O O O O Hf O O O Hf O Hf O Hf Hf O O O O O Hf O Hf O O O O O Hf Hf O Hf Hf O O O O O O O O Ta O O O O Sc Ta O Ta O O O O O O Sc O O Ta Ta O O O O O Ta", "tags": "11110010100100000000010111100001010100101010001010110011000111111111001122212222211122112112121211111212111212122212112122121212122112212111212211111111111111111111111111", "positions_angstrom": [[7.835, 5.118, 8.6], [9.72, 0.213, 13.533], [2.682, 1.825, 10.519], [3.634, 9.552, 18.42], [0.617, 8.298, 5.512], [5.634, 7.336, 8.192], [9.32, 1.789, 13.758], [6.863, 6.361, 8.642], [3.287, 10.16, 12.718], [8.092, 10.269, 7.588], [0.619, 5.64, 5.647], [4.859, 7.805, 9.526], [3.835, 1.949, 5.021], [0.667, 4.243, 6.477], [4.625, 6.351, 7.366], [8.202, 0.136, 5.993], [4.425, 3.103, 7.263], [7.179, 9.641, 5.181], [0.771, 4.534, 8.076], [8.822, 2.155, 8.222], [4.677, 1.736, 8.101], [7.797, 4.234, 9.989], [8.435, 2.931, 6.855], [2.817, 9.423, 9.321], [9.149, 2.528, 12.289], [2.686, 3.892, 12.735], [6.641, 0.212, 11.133], [1.352, 7.004, 6.107], [7.817, 1.752, 5.87], [5.42, 7.312, 5.02], [9.778, 3.491, 6.155], [3.246, 0.903, 11.712], [3.579, 0.453, 5.664], [0.482, 8.84, 15.054], [2.006, 3.444, 6.045], [4.138, 9.071, 10.214], [9.753, 10.49, 5.513], [1.272, 7.04, 7.741], [3.62, 8.868, 11.743], [5.799, 8.831, 5.586], [5.342, 10.177, 10.315], [2.869, 7.014, 5.559], [2.355, 3.244, 11.264], [7.788, 0.97, 8.636], [6.238, 1.427, 8.425], [0.658, 9.84, 6.009], [10.466, 2.493, 14.693], [2.009, 0.063, 5.454], [9.233, 5.883, 8.297], [0.725, 9.852, 7.618], [7.928, 0.436, 10.137], [1.775, 9.998, 13.354], [3.978, 0.544, 7.242], [3.627, 3.347, 5.867], [7.497, 8.048, 12.322], [1.446, 1.061, 9.737], [5.976, 8.555, 7.179], [4.214, 4.76, 5.268], [7.401, 4.099, 7.378], [0.185, 9.229, 10.032], [8.518, 7.782, 11.038], [3.89, 2.02, 9.478], [10.144, 7.963, 10.902], [0.313, 6.031, 8.64], [0.25, 9.448, 13.573], [3.914, 4.961, 12.746], [1.298, 10.019, 9.147], [0.079, 8.305, 12.434], [4.566, 9.791, 5.103], [4.319, 6.324, 5.763], [1.39, 4.779, 13.254], [0.32, 6.627, 10.176], [6.861, 4.377, 22.448], [9.448, 2.624, 23.547], [4.198, 9.626, 23.54], [2.451, 4.351, 18.434], [9.45, 9.623, 23.544], [8.301, 0.877, 23.972], [5.452, 6.125, 21.964], [2.73, 6.126, 22.159], [1.614, 4.377, 22.451], [5.162, 6.084, 19.822], [6.538, 4.338, 20.284], [10.344, 2.583, 19.864], [9.447, 6.122, 23.546], [5.492, 4.379, 23.923], [8.993, 6.045, 18.412], [1.325, 4.418, 20.147], [0.242, 7.879, 23.913], [4.051, 7.829, 20.064], [7.471, 0.958, 16.667], [1.614, 7.877, 22.443], [6.04, 7.284, 12.234], [8.3, 4.377, 23.975], [6.381, 2.789, 18.144], [0.241, 4.372, 23.921], [6.482, 6.135, 18.351], [1.092, 6.399, 18.289], [8.127, 6.173, 15.165], [3.21, 2.429, 15.794], [1.39, 0.796, 20.291], [6.863, 7.872, 22.445], [3.577, 6.148, 18.34], [2.727, 2.629, 22.163], [9.31, 0.828, 20.164], [1.959, 4.018, 16.263], [6.557, 7.848, 20.32], [0.203, 2.619, 21.965], [5.157, 2.65, 19.731], [7.982, 6.123, 22.153], [9.288, 4.335, 20.173], [5.448, 2.635, 21.964], [6.864, 0.877, 22.445], [2.727, 9.627, 22.152], [10.387, 9.612, 19.888], [5.49, 0.878, 23.912], [7.849, 0.732, 18.622], [5.182, 9.586, 19.843], [8.301, 7.869, 23.972], [6.726, 4.444, 12.666], [7.977, 2.628, 22.158], [3.051, 7.88, 23.97], [1.393, 7.905, 20.282], [4.198, 2.628, 23.549], [9.294, 7.861, 20.089], [1.612, 0.876, 22.445], [5.167, 2.706, 15.574], [3.051, 0.875, 23.971], [2.282, 7.991, 16.76], [0.2, 9.628, 21.959], [5.492, 7.877, 23.916], [7.822, 7.835, 18.554], [7.836, 4.391, 18.64], [3.05, 4.38, 23.98], [4.199, 6.127, 23.549], [10.364, 6.098, 19.894], [5.45, 9.622, 21.956], [6.518, 0.918, 20.236], [3.726, 7.524, 14.278], [1.253, 2.42, 18.413], [0.207, 6.122, 21.966], [2.591, 0.648, 16.492], [0.241, 0.872, 23.919], [7.974, 9.624, 22.163], [2.467, 0.788, 18.567], [8.899, 2.584, 18.411], [6.375, 1.746, 11.653], [4.088, 10.263, 14.088], [6.506, 9.526, 18.388], [0.12, 7.666, 16.66], [2.598, 7.829, 18.664], [6.095, 6.058, 14.892], [4.93, 6.407, 13.51], [7.772, 4.309, 16.439], [10.421, 5.953, 15.79], [1.208, 9.687, 18.363], [8.166, 7.548, 13.693], [8.466, 7.611, 16.53], [9.034, 9.588, 18.317], [2.73, 9.223, 15.262], [9.2, 4.763, 14.068], [7.102, 9.648, 12.253], [7.519, 3.284, 11.634], [0.369, 4.401, 14.771], [3.64, 2.62, 17.961], [3.977, 0.951, 19.846], [3.998, 4.293, 19.876], [7.858, 2.121, 14.397], [2.867, 2.762, 13.868], [6.955, 2.598, 16.027]]}, "structure_after_r2SCAN": {"cell_angstrom": [10.5, 10.5, 29.0], "elements": "Si O Si O O Si Si O Si O O O O Si O Si O O O O Si O Si O O Si Si Si O O O O Si O O Si O O O Si O O O Si O Si O O O O O O O Si Si O O O O O O O Si Si Si O Si O O Si O O Hf Hf Hf Hf Hf O O O Hf Hf O Hf Hf O O O O O O Hf O O O O O O Hf Hf O Hf O O O O O O Hf O O O Hf O Hf O Hf Hf O O O O O Hf O Hf O O O O O Hf Hf O Hf Hf O O O O O O O O Ta O O O O Sc Ta O Ta O O O O O O Sc O O Ta Ta O O O O O Ta", "tags": "11110010100100000000010111100001010100101010001010110011000111111111001122212222211122112112121211111212111212122212112122121212122112212111212211111111111111111111111111", "positions_angstrom": [[7.843, 5.107, 8.629], [9.622, -0.172, 13.265], [2.557, 1.851, 10.367], [3.432, 8.915, 17.761], [0.617, 8.298, 5.512], [5.634, 7.336, 8.192], [9.365, 1.422, 13.356], [6.863, 6.361, 8.642], [3.105, 10.186, 12.627], [8.092, 10.269, 7.588], [0.619, 5.64, 5.647], [4.887, 7.906, 9.499], [3.835, 1.949, 5.021], [0.667, 4.243, 6.477], [4.625, 6.351, 7.366], [8.202, 0.136, 5.993], [4.425, 3.103, 7.263], [7.179, 9.641, 5.181], [0.771, 4.534, 8.076], [8.822, 2.155, 8.222], [4.677, 1.736, 8.101], [7.916, 4.285, 10.089], [8.435, 2.931, 6.855], [2.845, 9.508, 9.318], [9.359, 2.118, 11.887], [2.63, 3.952, 12.432], [6.702, 0.295, 11.129], [1.352, 7.004, 6.107], [7.817, 1.752, 5.87], [5.42, 7.312, 5.02], [9.778, 3.491, 6.155], [2.88, 0.898, 11.621], [3.579, 0.453, 5.664], [0.298, 8.502, 14.878], [2.006, 3.444, 6.045], [4.185, 9.178, 10.193], [9.753, 10.49, 5.513], [1.272, 7.04, 7.741], [3.679, 8.962, 11.724], [5.799, 8.831, 5.586], [5.338, 10.322, 10.366], [2.869, 7.014, 5.559], [2.264, 3.33, 10.974], [7.788, 0.97, 8.636], [6.238, 1.427, 8.425], [0.658, 9.84, 6.009], [10.47, 2.103, 14.332], [2.009, 0.063, 5.454], [9.218, 5.876, 8.222], [0.725, 9.852, 7.618], [7.953, 0.352, 10.092], [1.684, 9.679, 13.252], [3.978, 0.544, 7.242], [3.627, 3.347, 5.867], [7.463, 8.017, 12.098], [1.359, 1.116, 9.54], [5.976, 8.555, 7.179], [4.214, 4.76, 5.268], [7.401, 4.099, 7.378], [0.26, 9.201, 10.041], [8.488, 7.874, 10.803], [3.879, 1.96, 9.472], [10.125, 7.896, 10.766], [0.293, 6.011, 8.584], [0.164, 9.114, 13.406], [3.917, 4.928, 12.47], [1.304, 10.033, 9.116], [0.071, 7.954, 12.309], [4.566, 9.791, 5.103], [4.319, 6.324, 5.763], [1.368, 4.86, 12.982], [0.293, 6.553, 10.109], [6.594, 3.692, 21.882], [9.182, 1.938, 22.981], [3.931, 8.941, 22.974], [2.212, 3.692, 17.915], [9.184, 8.938, 22.978], [8.035, 0.192, 23.406], [5.185, 5.439, 21.398], [2.463, 5.44, 21.593], [1.348, 3.692, 21.885], [4.894, 5.417, 19.273], [6.291, 3.649, 19.727], [10.062, 1.919, 19.305], [9.181, 5.437, 22.98], [5.225, 3.694, 23.357], [8.76, 5.386, 17.874], [1.056, 3.763, 19.619], [-0.025, 7.193, 23.347], [3.785, 7.202, 19.477], [7.276, 0.384, 16.031], [1.348, 7.192, 21.877], [5.997, 7.281, 11.965], [8.033, 3.692, 23.409], [6.141, 2.236, 17.517], [-0.026, 3.687, 23.355], [6.229, 5.455, 17.822], [0.843, 5.743, 17.777], [7.932, 5.586, 14.491], [3.112, 1.792, 15.201], [1.128, 0.091, 19.722], [6.597, 7.186, 21.879], [3.338, 5.471, 17.825], [2.461, 1.943, 21.597], [9.057, 0.132, 19.54], [1.765, 3.511, 15.841], [6.272, 7.192, 19.746], [-0.064, 1.934, 21.399], [4.957, 1.987, 19.144], [7.715, 5.437, 21.587], [9.02, 3.658, 19.627], [5.182, 1.949, 21.398], [6.598, 0.191, 21.879], [2.46, 8.942, 21.586], [10.146, 8.919, 19.327], [5.224, 0.193, 23.346], [7.654, 0.006, 17.965], [4.956, 8.932, 19.248], [8.035, 7.184, 23.406], [6.859, 4.547, 12.799], [7.71, 1.943, 21.592], [2.784, 7.195, 23.404], [1.14, 7.226, 19.741], [3.931, 1.943, 22.983], [9.023, 7.203, 19.526], [1.345, 0.191, 21.879], [5.027, 2.241, 15.006], [2.784, 0.19, 23.405], [2.044, 7.22, 16.221], [-0.067, 8.942, 21.393], [5.225, 7.192, 23.35], [7.55, 7.133, 17.978], [7.601, 3.752, 18.087], [2.784, 3.694, 23.414], [3.933, 5.442, 22.983], [10.108, 5.425, 19.353], [5.184, 8.937, 21.39], [6.295, 0.256, 19.599], [3.728, 7.566, 14.017], [1.047, 1.797, 17.932], [-0.06, 5.436, 21.4], [2.2, 0.139, 16.074], [-0.025, 0.186, 23.353], [7.707, 8.938, 21.597], [2.241, 0.175, 18.053], [8.654, 1.927, 17.818], [6.598, 1.889, 11.576], [3.787, 10.601, 14.019], [6.297, 8.861, 17.789], [-0.239, 7.171, 16.259], [2.344, 7.162, 18.13], [5.922, 5.962, 14.654], [4.886, 6.402, 13.238], [7.6, 3.794, 15.868], [10.084, 5.394, 15.308], [1.001, 8.931, 17.818], [8.139, 7.263, 13.343], [8.206, 6.959, 16.018], [8.87, 8.873, 17.669], [2.507, 8.778, 15.152], [9.199, 4.233, 13.292], [7.08, 9.631, 12.206], [7.85, 3.36, 11.813], [0.393, 4.015, 14.35], [3.446, 1.929, 17.409], [3.747, 0.284, 19.312], [3.757, 3.602, 19.348], [7.861, 1.852, 13.875], [2.635, 2.762, 13.522], [6.785, 2.086, 15.504]]}, "run_times": ["melt and quench of 2 cells with the learned potential PET-MAD, 64 runs (170 atoms): 2,195 to 5,505 s each on 4 vCPUs (AMD EPYC, Intel Xeon).", "r²SCAN relaxation, 126 runs (170 atoms): 146 to 971 s each on 16 vCPUs (AMD EPYC, Intel Xeon).", "HSE06 single point, 4 runs (170 atoms): 446 to 531 s each on 16 vCPUs (AMD EPYC)."]}